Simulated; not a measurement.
{"formula": "LiAl", "space_group": "Fd-3m", "property": "relaxed structure and ground state", "method": {"name": "r²SCAN", "program": "dft", "in_general": "The crystal is relaxed with density functional theory in a plane-wave PAW code, using r²SCAN, a meta-GGA functional, with spin. DFT starts from a learned potential's guess (PET-MAD or PET-OMat) where that lies near the starting structure, and from the starting structure too where the guess goes far. A few collinear magnetic orders are tried wherever a moment survives, and the relaxation keeps the starting symmetry unless such an order lowers it. All this is at 0 K, for perfectly ordered crystals, without zero-point energy, spin–orbit coupling, a Hubbard U or long-range dispersion forces."}, "values": {"volume_Å3_per_atom": 15.95, "density_g_per_cm3": 1.77, "formation_energy_eV_per_atom": -0.194, "cohesive_energy_eV_per_atom": 2.78, "band_gap_eV": 0.0, "magnetic_order": "none"}, "structure": {"origin_choice": 2, "cell": {"a": 6.343}, "sites": [["Li", "8a", 0.125, 0.125, 0.125], ["Al", "8b", 0.375, 0.375, 0.375]], "relaxed_in": "r²SCAN", "starting_structure": "a calculated one from the Materials Project", "before_relaxation": {"space_group": "Fd-3m", "origin_choice": 2, "cell": {"a": 6.327}, "sites": [["Li", "8a", 0.125, 0.125, 0.125], ["Al", "8b", 0.375, 0.375, 0.375]]}}, "notes_on_the_results": {"notes": ["Relaxed LiAl: space group Fd-3m, 4 atoms in the primitive cell, 15.95 Å³ per atom, 1.77 g/cm³", "Neighbours: Li has 4 Li at 2.75 Å and 10 Al (4 at 2.75 and 6 at 3.17 Å). Al has 10 Li (4 at 2.75 and 6 at 3.17 Å) and 4 Al at 2.75 Å.", "Formation energy: −0.194 eV per atom, from bcc Li (space group Im-3m) and fcc Al (space group Fm-3m).", "Cohesive energy: 2.78 eV per atom, from free atoms. The elements' own are Li 1.58, Al 3.59.", "Magnetism: no moments survive from a start with parallel spins.", "Band gap (r²SCAN): none, as the valence and conduction bands overlap, by at least 0.39 eV. The density of states at the Fermi level, averaged over about 0.1 eV, is 0.16 per eV per atom."]}, "run_times": {"this_calculation": ["r²SCAN single point, 3 runs (4 atoms): from 3 s (8×8×8 k-mesh, light settings) to 5 s (8×8×8 k-mesh, spin-polarised, light settings) on 4 vCPUs (AMD EPYC), summing to 13 s.", "r²SCAN relaxation, 2 runs (4 atoms, 4 steps): 3 s (9×9×9 k-mesh) and 4 s (15×15×15 k-mesh) on 4 vCPUs (AMD EPYC).", "r²SCAN single point with band energies, 4 runs (4 atoms, 9×9×9 k-mesh): from 2 s (bands at 22 k-points) to 4 s (bands at 378 k-points) on 4 vCPUs (AMD EPYC), summing to 11 s.", "Together these used 2.1 vCPU-minutes."]}}